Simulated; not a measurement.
{"formula": "ScHfAu4", "space_group": "P4/mmm", "property": "plasma frequency and Fermi velocity", "method": {"name": "r²SCAN", "program": "The DFT code and BoltzTraP2 26.3.1", "known_error": "In our tests on 28 metals, its plasma frequencies missed the measured ones by 13% in the median and were mostly too high, most of all in the magnets Fe and FeSn, at 1.7 and 2.6 times the measured."}, "notes": ["BoltzTraP2 interpolated the bands from 192 irreducible k-points. The sums over the Fermi surface are at 300 K, without spin–orbit coupling. The plasma frequency is Drude's, unscreened. All electrons are taken to have one mean free path λ, which isn't calculated. Correlations that make electrons heavier are left out."], "structure": {"cell": {"a": 3.551, "c": 8.709}, "sites": [["Sc", "1a", 0, 0, 0], ["Hf", "1d", 0.5, 0.5, 0.5], ["Au", "2g", 0, 0, 0.3348], ["Au", "2h", 0.5, 0.5, 0.165]], "relaxed_in": "r²SCAN", "starting_structure": "a calculated one from the Open Quantum Materials Database"}, "values": {"plasma_frequency_eV": 3.63, "rms_fermi_velocity_1e5_m_per_s": 6.62, "resistivity_times_mean_free_path_1e-16_ohm_m2": 25.3, "lowest_plasma_frequency_eV": 1.45, "highest_plasma_frequency_eV": 4.32, "resistivity_times_mean_free_path_along_best_axis_1e-16_ohm_m2": 17.8, "resistivity_times_mean_free_path_along_worst_axis_1e-16_ohm_m2": 157}, "ground_state": {"method": "r²SCAN", "program": "dft", "energy_above_hull_meV_per_atom": 8, "magnetic_order": "none"}, "notes_on_the_results": {"notes": ["The plasma frequency is 4.32 eV in the ab plane and 1.45 along c, with a root mean square of 3.63. On their own k-mesh, these sums have 0.21 states per eV and atom at the Fermi level.", "The resistivity times λ is 17.8 × 10⁻¹⁶ Ω m² in the ab plane and 157 along c, with a harmonic mean of 25.3.", "The remaining notes are on the crystal's structure and ground state.", "The crystal lies 8 meV per atom above another structure of this formula, one built by analogy with a form of MgHfAu₄, in space group C2/m."]}, "run_times": {"this_property": ["r²SCAN single point with band energies, 3 runs (6 atoms, 384 k-points): from 19 s (bands at 75 k-points) to 23 s (bands at 192 k-points) on 4 vCPUs (Intel Xeon), summing to 63 s.", "BoltzTraP2, band interpolation and Boltzmann transport, 2 runs (6 atoms, 4 bands): 5 s (75 irreducible k-points) and 5 s (192 irreducible k-points) on 4 vCPUs (Intel Xeon).", "Together these used 4.9 vCPU-minutes."]}}